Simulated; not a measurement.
{"material": "amorphous SiO₂/largely crystalline HfO₂ with an oxide layer of 75% Zr and 25% Gd", "family": "dipole layers between amorphous silica and largely crystalline hafnia", "design": {"dopant": "Gd", "codopant": "Zr", "share": 75}, "added_cations_1e14_per_cm2": {"Gd": 1.81, "Zr": 5.44}, "method": "Learned potentials made this structure. NEP89 quenched the two films, and PET-MAD relaxed them, and then, with every mass set to 25 u, melted the middle of the stack at 5000 K, held it at 3200 K for 4.5 ps, cooled it to 1400 K in 9 ps and then to 100 K, and relaxed it. r²SCAN in VASP at 420 eV (PAW, Γ point, dipole correction) then relaxed it for up to 12 steps, towards 0.12 eV/Å. Atoms tagged 0 stayed where the potentials put them, and those tagged 2 moved as one body. A threshold shift is the vacuum step of a blank, which is the same stack with a layer of HfO₂, less this stack's. The learned potential is poor for open 4f shells, so it melted Y in place of Gd, and only the DFT relaxation tells the two apart. There Gd is trivalent, with its 4f electrons held in the core, so their levels are left out of the gap. Our DFT code has no PAW file of Eu, Gd or Yb with 4f in the core, so VASP calculated these cells. The undoped ones are our DFT code's.", "check_against_measurements": "This method missed its check: for six elements, differences between mean shifts were 0.32 V off, where 0.25 was allowed and predicting no change gives 0.44. That supports a large change's direction, and not its size. The other quantities are unchecked. Measured with Gd alone, in other stacks: about −0.35 V from a cap of unknown dose, though +0.11 V without the gate's silicon overlayer (Caraveo-Frescas et al., Applied Physics Letters, 2012). No measured shift was compared for Zr.", "limits": "There is no silicon channel, gate metal or fixed charge, and the layer was put at the interface by hand. The potentials have no explicit long-range electrostatics. PET-MAD's energies favour large dipoles more than r²SCAN's do, so it probably exaggerates differences between layers. The slab's free faces can set its gap. The melt's height is fixed by an assumed volume for each oxide, which the added thickness mostly repeats.", "note": "This is one small glass. Its step scatters from glass to glass by 0.6 to 1.2 V, depending on the layer, so only the mean of many is a prediction. A state's shares are of its weight inside VASP's PAW spheres, and another division would give other shares.", "zero_of_the_shifts": "The blank only adds HfO₂ to HfO₂, which should shift nothing, yet its vacuum step lies 0.26 ± 0.05 V from that of the stack with no layer, for an unknown cause. So the zero of these shifts is unsure by about that much, and those from the blank were mostly more negative than the measured ones. This layer's mean shift is negative from the blank and positive from the stack with no layer, so the calculation doesn't show which way it moves a threshold.", "threshold_shift_of_all_cells_V": {"mean": -0.094, "standard_error": 0.072, "cells": 128, "mean_from_the_stack_with_no_layer": 0.171}, "r2SCAN": {"vacuum_step_hafnia_less_silica_eV": -2.776, "slab_gap_eV": 3.417, "highest_filled_state_shares": {"Si": 0.01, "O": 0.91, "Hf": 0.0, "Zr": 0.01, "Gd": 0.06}, "lowest_empty_state_shares": {"Si": 0.0, "O": 0.14, "Hf": 0.86, "Zr": 0.0, "Gd": 0.0}, "threshold_shift_V": 1.15, "largest_force_left_eV_per_angstrom": 0.098, "dopants": {"Gd": {"effective_coordination_number": 4.92, "oxygen_bond_angstrom": 2.259, "share_of_its_oxygens_on_Si": 0.73, "share_of_its_oxygens_on_Hf": 0.18}, "Zr": {"effective_coordination_number": 4.93, "oxygen_bond_angstrom": 2.049, "share_of_its_oxygens_on_Si": 0.62, "share_of_its_oxygens_on_Hf": 0.27}}, "Si_O_Si_bridges": 37, "oxygens_on_one_Si": 22, "O_O_bonds": 0}, "structure_from_the_learned_potentials": {"cell_angstrom": [10.5, 10.5, 29.0], "elements": "Si Si O O Si O O Si O Si Si Si O O O O Si Si O O O O Si O O O O O Si O Si O O O O O Si O Si O Si O O O O O O O O O Si O Si Si Si Si O Si O O O O O Si Si O O O O O O Si O O O O O O Hf O O O O O Hf O O Hf O Hf O O Hf O O O Hf Hf O Hf Hf O O Hf O O O O Hf Hf O Hf Hf Hf O O O O Hf O O O O O O O Hf O Hf Hf O O Hf O O O O Hf Hf Hf O Hf O O O Zr O O Zr Gd Zr O Gd O Zr Zr Zr O O O O O O O O O O", "tags": "10011110111001011101001010100101101010011100011111101000111000010011101011221221211222222111112112122221121222212121111222111111212221212121112211111111111111111111111", "positions_angstrom": [[9.77, 6.199, 16.276], [10.06, 7.42, 6.169], [2.42, 7.739, 7.307], [3.834, 7.796, 9.54], [9.668, 3.071, 15.737], [0.962, 3.484, 9.467], [8.23, 5.254, 10.288], [6.4, 3.985, 6.715], [6.847, 0.964, 10.846], [3.189, 1.396, 11.388], [6.524, 3.295, 15.594], [7.18, 6.887, 5.862], [9.618, 8.591, 7.22], [5.628, 2.043, 16.164], [2.889, 2.609, 8.231], [0.626, 9.25, 9.458], [2.124, 3.997, 10.535], [8.553, 6.12, 11.66], [6.654, 5.325, 5.772], [1.652, 5.401, 11.152], [2.307, 5.9, 5.511], [6.117, 7.909, 5.132], [6.985, 4.702, 9.421], [0.992, 3.598, 6.705], [4.417, 1.504, 10.321], [8.722, 7.001, 5.303], [3.657, 4.265, 9.945], [6.251, 1.048, 8.279], [8.091, 9.01, 7.585], [7.31, 5.686, 12.633], [3.432, 8.661, 8.157], [2.05, 0.474, 10.604], [10.423, 2.192, 14.592], [0.709, 1.144, 8.153], [9.674, 6.07, 17.913], [4.889, 4.062, 7.285], [0.972, 5.97, 12.506], [2.571, 5.163, 7.986], [4.986, 8.916, 5.757], [5.917, 8.024, 11.112], [1.487, 0.014, 9.08], [8.78, 7.712, 11.425], [0.806, 8.001, 5.265], [0.138, 6.085, 6.929], [6.625, 2.439, 6.134], [6.991, 0.032, 15.939], [5.928, 3.476, 14.084], [0.745, 6.923, 16.304], [2.443, 2.833, 11.631], [1.619, 5.12, 13.726], [5.412, 8.483, 12.624], [2.778, 10.134, 8.15], [4.94, 6.885, 10.339], [1.266, 2.675, 8.04], [3.678, 4.028, 8.351], [6.469, 0.862, 6.654], [3.819, 8.674, 12.526], [0.269, 0.591, 14.615], [8.087, 2.813, 15.488], [7.447, 4.266, 7.914], [7.717, 10.283, 6.598], [4.834, 8.659, 7.363], [3.55, 8.438, 5.07], [5.949, 1.71, 9.781], [1.484, 5.181, 6.76], [7.299, 7.582, 7.348], [6.276, 3.319, 9.922], [7.917, 9.393, 9.115], [9.489, 10.202, 14.99], [5.354, 0.035, 5.729], [4.451, 9.717, 15.073], [2.321, 7.546, 5.692], [5.103, 9.887, 18.534], [10.045, 4.17, 19.625], [3.568, 4.294, 23.879], [6.013, 7.788, 23.926], [7.782, 0.744, 20.332], [6.333, 6.037, 22.114], [7.45, 0.789, 22.394], [1.928, 6.035, 18.507], [3.612, 6.033, 21.918], [2.123, 9.553, 18.294], [2.304, 7.855, 20.195], [8.867, 9.536, 21.917], [7.45, 4.288, 22.4], [8.821, 7.789, 23.875], [3.567, 0.789, 23.869], [2.201, 7.786, 22.396], [6.008, 0.784, 23.919], [1.167, 4.104, 18.356], [5.223, 2.187, 18.824], [10.303, 2.579, 17.205], [9.023, 9.598, 19.771], [6.564, 8.024, 16.671], [8.814, 0.791, 23.871], [4.414, 7.061, 17.84], [0.956, 7.807, 18.333], [10.115, 6.036, 23.503], [10.098, 9.381, 17.692], [2.201, 4.288, 22.4], [4.866, 9.534, 23.498], [6.332, 2.539, 22.112], [1.087, 9.537, 22.116], [6.378, 4.062, 18.577], [2.322, 4.226, 20.196], [6.012, 4.284, 23.93], [7.631, 4.167, 20.262], [8.86, 2.542, 21.918], [4.864, 6.035, 23.506], [2.198, 0.788, 22.399], [3.611, 2.544, 21.92], [8.794, 6.02, 19.76], [7.453, 7.786, 22.4], [3.581, 2.608, 19.825], [1.082, 6.036, 22.109], [10.233, 0.837, 19.46], [2.803, 7.86, 15.328], [7.687, 7.903, 20.251], [8.944, 2.425, 19.799], [8.819, 4.294, 23.876], [3.614, 9.534, 21.914], [1.081, 2.537, 22.109], [2.857, 0.763, 20.335], [4.86, 7.797, 20.195], [1.393, 0.398, 15.825], [10.13, 7.776, 19.817], [0.98, 0.677, 17.761], [7.66, 9.626, 18.274], [10.114, 9.536, 23.505], [3.607, 6.211, 19.677], [0.763, 7.784, 23.926], [0.757, 0.788, 23.928], [4.863, 2.537, 23.505], [7.053, 6.043, 18.719], [0.762, 4.284, 23.926], [6.408, 4.511, 16.632], [3.57, 7.787, 23.868], [3.582, 9.451, 19.798], [10.112, 2.537, 23.503], [6.226, 7.959, 18.684], [4.343, 5.743, 15.052], [6.368, 0.814, 17.709], [6.337, 9.535, 22.106], [8.86, 6.039, 21.918], [5.722, 7.438, 13.847], [7.672, 9.658, 11.049], [2.034, 4.275, 16.592], [3.687, 0.844, 12.86], [4.812, 7.679, 15.787], [5.579, 0.846, 14.152], [8.408, 9.134, 16.26], [8.77, 7.224, 15.604], [0.274, 9.08, 11.533], [6.375, 9.746, 12.878], [2.738, 9.393, 13.995], [5.51, 5.399, 13.292], [2.306, 5.764, 15.392], [9.901, 5.587, 12.386], [9.212, 10.397, 11.821], [1.058, 10.414, 13.364], [4.533, 6.016, 11.685], [4.712, 4.526, 19.551], [5.85, 5.911, 9.406], [1.244, 7.546, 12.79], [2.129, 2.276, 18.413], [7.669, 2.401, 18.239], [9.854, 4.699, 15.655]]}, "structure_after_r2SCAN": {"cell_angstrom": [10.5, 10.5, 29.0], "elements": "Si Si O O Si O O Si O Si Si Si O O O O Si Si O O O O Si O O O O O Si O Si O O O O O Si O Si O Si O O O O O O O O O Si O Si Si Si Si O Si O O O O O Si Si O O O O O O Si O O O O O O Hf O O O O O Hf O O Hf O Hf O O Hf O O O Hf Hf O Hf Hf O O Hf O O O O Hf Hf O Hf Hf Hf O O O O Hf O O O O O O O Hf O Hf Hf O O Hf O O O O Hf Hf Hf O Hf O O O Zr O O Zr Gd Zr O Gd O Zr Zr Zr O O O O O O O O O O", "tags": "10011110111001011101001010100101101010011100011111101000111000010011101011221221211222222111112112122221121222212121111222111111212221212121112211111111111111111111111", "positions_angstrom": [[9.563, 6.242, 16.157], [10.06, 7.42, 6.169], [2.42, 7.739, 7.307], [3.81, 7.783, 9.528], [9.481, 3.026, 15.689], [0.942, 3.485, 9.458], [8.179, 5.24, 10.303], [6.4, 3.985, 6.715], [6.755, 0.965, 10.892], [3.116, 1.37, 11.338], [6.348, 3.245, 15.549], [7.18, 6.887, 5.862], [9.618, 8.591, 7.22], [5.454, 2.001, 16.127], [2.889, 2.609, 8.231], [0.618, 9.203, 9.393], [2.094, 3.993, 10.526], [8.476, 6.111, 11.668], [6.654, 5.325, 5.772], [1.613, 5.395, 11.149], [2.307, 5.9, 5.511], [6.117, 7.909, 5.132], [6.956, 4.682, 9.411], [0.992, 3.598, 6.705], [4.359, 1.48, 10.29], [8.722, 7.001, 5.303], [3.633, 4.26, 9.948], [6.251, 1.048, 8.279], [8.091, 9.01, 7.585], [7.241, 5.656, 12.644], [3.432, 8.661, 8.157], [1.977, 0.456, 10.573], [10.254, 2.185, 14.526], [0.709, 1.144, 8.153], [9.314, 6.405, 17.789], [4.889, 4.062, 7.285], [0.922, 5.948, 12.499], [2.571, 5.163, 7.986], [4.986, 8.916, 5.757], [5.891, 7.979, 11.077], [1.46, -0.011, 9.044], [8.686, 7.704, 11.427], [0.806, 8.001, 5.265], [0.138, 6.085, 6.929], [6.625, 2.439, 6.134], [6.792, -0.024, 15.896], [5.771, 3.425, 14.032], [0.578, 6.866, 16.235], [2.403, 2.818, 11.613], [1.497, 5.045, 13.718], [5.352, 8.432, 12.573], [2.778, 10.134, 8.15], [4.904, 6.855, 10.301], [1.266, 2.675, 8.04], [3.678, 4.028, 8.351], [6.469, 0.862, 6.654], [3.765, 8.634, 12.437], [0.105, 0.577, 14.553], [7.906, 2.765, 15.425], [7.447, 4.266, 7.914], [7.717, 10.283, 6.598], [4.834, 8.659, 7.363], [3.55, 8.438, 5.07], [5.902, 1.696, 9.772], [1.484, 5.181, 6.76], [7.299, 7.582, 7.348], [6.228, 3.305, 9.904], [7.908, 9.407, 9.113], [9.311, 10.208, 14.946], [5.354, 0.035, 5.729], [4.314, 9.653, 14.968], [2.321, 7.546, 5.692], [4.872, 9.828, 18.429], [9.743, 4.214, 19.347], [3.324, 4.255, 23.745], [5.769, 7.749, 23.792], [7.533, 0.729, 20.209], [6.089, 5.997, 21.98], [7.206, 0.749, 22.26], [1.628, 5.98, 18.462], [3.368, 5.994, 21.784], [1.882, 9.486, 18.212], [2.069, 7.811, 20.092], [8.623, 9.497, 21.783], [7.207, 4.248, 22.266], [8.577, 7.749, 23.741], [3.323, 0.75, 23.735], [1.958, 7.746, 22.262], [5.764, 0.744, 23.785], [0.975, 4.01, 18.232], [5.014, 2.133, 18.768], [10.103, 2.499, 17.148], [8.797, 9.576, 19.669], [6.415, 7.921, 16.628], [8.571, 0.751, 23.737], [4.176, 7.008, 17.75], [0.68, 7.755, 18.271], [9.871, 5.997, 23.369], [9.873, 9.364, 17.641], [1.958, 4.248, 22.266], [4.622, 9.495, 23.364], [6.088, 2.499, 21.978], [0.843, 9.498, 21.982], [6.128, 4.013, 18.507], [2.053, 4.138, 20.091], [5.768, 4.244, 23.796], [7.39, 4.105, 20.164], [8.616, 2.502, 21.784], [4.62, 5.996, 23.372], [1.954, 0.749, 22.265], [3.367, 2.505, 21.786], [8.556, 6.012, 19.631], [7.209, 7.747, 22.266], [3.348, 2.556, 19.714], [0.839, 5.996, 21.975], [9.985, 0.82, 19.391], [2.654, 7.821, 15.274], [7.441, 7.883, 20.144], [8.703, 2.405, 19.672], [8.575, 4.255, 23.742], [3.371, 9.495, 21.78], [0.838, 2.498, 21.975], [2.616, 0.71, 20.223], [4.605, 7.754, 20.084], [1.177, 0.396, 15.804], [9.899, 7.775, 19.798], [0.758, 0.61, 17.705], [7.429, 9.588, 18.199], [9.87, 9.496, 23.371], [3.364, 6.179, 19.536], [0.519, 7.745, 23.792], [0.514, 0.749, 23.794], [4.62, 2.497, 23.371], [6.78, 5.985, 18.69], [0.518, 4.245, 23.792], [6.228, 4.469, 16.576], [3.327, 7.748, 23.734], [3.34, 9.404, 19.674], [9.869, 2.498, 23.369], [6.0, 7.917, 18.608], [4.209, 5.718, 14.988], [6.155, 0.763, 17.66], [6.094, 9.496, 21.972], [8.617, 5.999, 21.784], [5.626, 7.396, 13.81], [7.596, 9.66, 11.035], [1.939, 4.222, 16.56], [3.569, 0.773, 12.8], [4.664, 7.663, 15.694], [5.472, 0.83, 14.046], [8.214, 9.092, 16.173], [8.63, 7.243, 15.357], [0.176, 9.025, 11.46], [6.322, 9.68, 12.866], [2.607, 9.305, 13.87], [5.423, 5.36, 13.256], [2.186, 5.734, 15.362], [9.844, 5.613, 12.381], [9.147, 10.402, 11.794], [0.929, 10.378, 13.339], [4.476, 6.007, 11.656], [4.421, 4.472, 19.411], [5.813, 5.882, 9.376], [1.231, 7.52, 12.808], [1.922, 2.2, 18.32], [7.44, 2.374, 18.141], [9.652, 4.665, 15.746]]}, "run_times": ["melt and quench of 2 cells with the learned potential PET-MAD, 64 runs (167 atoms): 2,199 to 8,080 s each on 4 vCPUs (AMD EPYC, Intel Xeon).", "r²SCAN relaxation in VASP, 128 runs (167 atoms): 835 to 5,429 s each on 16 vCPUs (AMD EPYC, Intel Xeon).", "HSE06 single point in VASP, 4 runs (167 atoms): 1,705 to 3,071 s each on 16 vCPUs (AMD EPYC, Intel Xeon)."]}